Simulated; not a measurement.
{"formula": "KIn2Sn2Cl7", "space_group": "Imm2", "property": "effective masses", "method": {"name": "r²SCAN+rVV10 without spin–orbit coupling or phonons, as the bare bands' conductivity masses, averaged over each edge's carriers at 300 K", "program": "The DFT code and BoltzTraP2 26.3.1", "known_error": "In our tests against HSE06 with spin–orbit coupling, r²SCAN's mean masses were 8% off for the electrons of 12 semiconductors and 13% off for the holes of nine, which were mostly too light."}, "notes": ["A carrier's mass is the harmonic mean over directions.", "The distance to the next band is the least at one k-point, among the states within 0.1 eV of the edge.", "Spin–orbit coupling on its heavy atoms can change the masses markedly.", "Values are capped at 50 mₑ. A heavier mass is only rough, and the interpolation's noise can make it far too light.", "Coordinates of k are in the reciprocal axes of the conventional cell.", "The remaining notes are on the crystal's structure and ground state.", "The gap of a halide in r²SCAN+rVV10 is typically 25 to 35% too narrow, by our tests.", "With spin–orbit coupling a gap in r²SCAN+rVV10 is usually too narrow, so it needn't be nearer the real one than the gap without."], "structure": {"cell": {"a": 5.469, "b": 23.235, "c": 6.128}, "sites": [["K", "2a", 0, 0, 0], ["In", "4d", 0, 0.2908, 0.5311], ["Sn", "4d", 0, 0.3891, 0.93], ["Cl", "2b", 0, 0.5, 0.8115], ["Cl", "4d", 0, 0.1034, 0.4052], ["Cl", "4d", 0, 0.2651, 0.082], ["Cl", "4d", 0, 0.4168, 0.3312]], "relaxed_in": "r²SCAN+rVV10", "starting_structure": "a calculated one from the Alexandria database"}, "values": {"electron_mass_mₑ": 1.5, "electron_masses_by_direction_mₑ": {"along c": 0.91, "along a": 2.2, "along b": 2.2}, "electron_density_of_states_mass_mₑ": 4.2, "effective_density_of_conduction_states_at_300_K_per_cm3": 2.2e+20, "conduction_bottom_at": "near k = (0.37, 0, 0.38)", "distance_to_the_next_conduction_band_eV": 0.02, "hole_mass_mₑ": 0.7, "hole_masses_by_direction_mₑ": {"along a": 0.26, "along c": 2.3, "along b": "over 50"}, "hole_density_of_states_mass_mₑ": 2.0, "effective_density_of_valence_states_at_300_K_per_cm3": 6.9e+19, "valence_top_at": "zone-boundary point k = (0.5, 0, 0.5)", "distance_to_the_next_valence_band_eV": 0.17}, "ground_state": {"method": "r²SCAN+rVV10", "program": "dft", "energy_above_hull_meV_per_atom": 114, "magnetic_order": "none"}, "notes_on_the_results": {"notes": ["Holes, whose edge lies at the zone-boundary point k = (0.5, 0, 0.5): 0.26 mₑ along a, 2.31 along c and 5000 along b, with a harmonic mean of 0.70. Their density-of-states mass, with all bands and valleys, is 1.97 mₑ. At the edge's own wavevector, the next band lies 0.18 eV lower. Among the states within 0.1 eV of the edge, that vertical distance falls to about 0.17 eV."]}, "run_times": {"this_property": ["r²SCAN+rVV10 single point with band energies, 6 runs (12 atoms, 25 k-points): from 11 s (bands at 33 k-points) to 44 s (bands at 320 k-points) on 16 vCPUs, summing to 2.5 min.", "r²SCAN+rVV10 single point with band energies (12 atoms, 25 k-points, bands at 1 k-point): 12 s on 4 vCPUs (Intel Xeon).", "BoltzTraP2, band interpolation and Boltzmann transport (12 atoms, 6 bands, 686 irreducible k-points): 12 s on 4 vCPUs (Intel Xeon).", "Together these used 42 vCPU-minutes."]}}